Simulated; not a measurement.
{"formula": "CdC10N2H8I2", "space_group": "Cmmm", "property": "effective masses", "method": {"name": "r²SCAN+rVV10 without spin–orbit coupling or phonons, as the bare bands' conductivity masses, averaged over each edge's carriers at 300 K", "program": "The DFT code and BoltzTraP2 26.3.1"}, "notes": ["The layers lie in the ac plane.", "A carrier's mass is the harmonic mean over directions.", "The distance to the next band is the least at one k-point, among the states within 0.1 eV of the edge.", "Spin–orbit coupling on its heavy atoms can change the masses markedly.", "Coordinates of k are in the reciprocal axes of the conventional cell.", "The remaining notes are on the crystal's structure and ground state.", "The gap in r²SCAN+rVV10 is typically 20 to 30% too narrow, by our tests.", "With spin–orbit coupling a gap in r²SCAN+rVV10 is usually too narrow, so it needn't be nearer the real one than the gap without."], "caution": "Some of these results are doubtful; see the notes after them.", "structure": {"cell": {"a": 11.78, "b": 13.044, "c": 4.134}, "sites": [["N", "4g", 0.1993, 0, 0], ["H", "8p", 0.0841, 0.3344, 0], ["H", "8p", 0.2077, 0.1576, 0], ["Cd", "2a", 0, 0, 0], ["C", "4g", 0.4373, 0, 0], ["C", "8p", 0.1249, 0.4087, 0], ["C", "8p", 0.2422, 0.4122, 0], ["I", "4j", 0, 0.1659, 0.5]], "relaxed_in": "r²SCAN+rVV10", "starting_structure": "a measured one from the Crystallography Open Database"}, "values": {"electron_mass_mₑ": 4.7, "electron_masses_by_direction_mₑ": {"along c": 2.1, "along b": 8.9, "along a": 20}, "electron_mass_within_layers_mₑ": 3.8, "electron_density_of_states_mass_mₑ": 4.4, "effective_density_of_conduction_states_at_300_K_per_cm3": 2.3e+20, "conduction_bottom_at": "zone-boundary point k = (0, 1, 0.5)", "distance_to_the_next_conduction_band_eV": 1.07, "hole_mass_mₑ": 0.87, "hole_masses_by_direction_mₑ": {"along c": 0.3, "along b": 11, "along a": 19}, "hole_mass_within_layers_mₑ": 0.59, "hole_density_of_states_mass_mₑ": 2.4, "effective_density_of_valence_states_at_300_K_per_cm3": 9.6e+19, "valence_top_at": "zone-boundary point k = (0, 1, 0)", "distance_to_the_next_valence_band_eV": 0.51}, "ground_state": {"method": "r²SCAN+rVV10", "program": "dft", "energy_above_hull_meV_per_atom": 194, "magnetic_order": "none"}, "notes_on_the_results": {"on_the_method": {"known_error": "We have no test on bands as narrow as its electrons', whose masses depend strongly on the functional, and whose real carriers often hop as small polarons, while in our tests the holes' masses of nine semiconductors were 13% off HSE06's."}}, "run_times": {"this_property": ["r²SCAN+rVV10 single point with band energies, 6 runs (23 atoms, 40 k-points): from 6 s (bands at 39 k-points) to 57 s (bands at 320 k-points) on 16 vCPUs (AMD EPYC), summing to 2.0 min.", "BoltzTraP2, band interpolation and Boltzmann transport (23 atoms, 2 bands, 460 irreducible k-points): 10 s on 4 vCPUs (Intel Xeon).", "Together these used 33 vCPU-minutes."]}}